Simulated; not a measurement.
{"formula": "Mn2ZnC", "space_group": "R3m", "property": "relaxed structure and formation energy", "method": {"name": "r²SCAN", "program": "dft", "known_error": "On magnetic metals in our tests, it missed measured formation enthalpies by 0.08 eV per atom and volumes by 2% on average. Its competing phases and elements may have used any of our builds. Put on one zero, their energies agreed within 0.13 meV per atom in nine of ten, but about one magnetic run in fifty ended in another state."}, "notes": ["A learned potential took the relaxation's first steps, and DFT finished it. No distortion of lower symmetry was looked for, except any that an order of spins or orbitals brings, so the crystal may be unstable against one.", "The hull is built from a list of measured and predicted phases of these elements, in the same method. Most of those were relaxed by a learned potential and then loosely by DFT, which in a few left the potential's cell as it was.", "In our tests the cohesive energies of 22 transition metals missed by 0.4 eV per atom on average, and a compound carries its elements' errors in proportion.", "The states at the Fermi level are averaged over about 0.1 eV.", "A label such as Mn1 counts that element's sites, in the structure's order.", "r²SCAN can give a metal moments that are too large, or that the real one lacks, and can choose the wrong order."], "caution": "Some of these results are doubtful; see the notes after them.", "structure": {"cell": {"a": 2.862, "c": 19.278}, "sites": [["Mn", "3a", 0, 0, 0], ["Mn", "3a", 0, 0, 0.2215], ["Zn", "3a", 0, 0, 0.444], ["C", "3a", 0, 0, 0.6108]], "relaxed_in": "r²SCAN", "before_relaxation": {"source": "a calculated one from the Alexandria database", "space_group": "R3m", "cell": {"a": 2.855, "c": 19.071}, "sites": [["Mn", "3a", 0, 0, 0], ["Mn", "3a", 0, 0, 0.2223], ["Zn", "3a", 0, 0, 0.4444], ["C", "3a", 0, 0, 0.611]]}}, "values": {"formation_energy_eV_per_atom": -0.06, "energy_above_hull_meV_per_atom": 43, "cohesive_energy_eV_per_atom": 3.95, "band_gap_eV": 0.0, "states_at_fermi_level_per_eV_per_atom": 0.32, "unenhanced_sommerfeld_coefficient_mJ_per_K2_per_mol_of_atoms": 0.74, "density_g_per_cm3": 6.82, "volume_Å3_per_atom": 11.4, "magnetic_order": "antiferromagnetic", "kind_of_order_is_decided_in_this_method": false, "net_moment_μB_per_formula_unit": 0.0, "dimensions_of_bonding": 3, "is_polar": true, "nearest_neighbours_Å": {"Mn–C": 1.97, "Mn–Zn": 2.7}, "neighbours": {"Mn1": "3 C at 1.97 Å, 3 Zn at 2.70 Å and 9 Mn (3 at 2.72 and 6 at 2.86 Å)", "Mn2": "3 C at 1.97 Å, 3 Zn at 2.70 Å and 9 Mn (3 at 2.72 and 6 at 2.86 Å)", "Zn": "6 Mn at 2.70 Å and 6 Zn at 2.86 Å", "C": "6 Mn at 1.97 Å [CMn₆ octahedron, angles 87 to 93°]"}, "lowest_mixture_of_other_formulas": [{"formula": "Mn3ZnC", "space_group": "Pm-3m", "share_of_atoms": 0.781, "formation_energy_eV_per_atom": -0.117, "structure_is_from": "the Materials Project"}, {"formula": "MnZn3", "space_group": "Pm-3m", "share_of_atoms": 0.125, "formation_energy_eV_per_atom": -0.101, "structure_is_from": "the Materials Project"}, {"formula": "C", "share_of_atoms": 0.094}], "energy_above_that_mixture_meV_per_atom": 43}, "notes_on_the_results": {"notes": ["Through its 3 C, each Mn shares edges with 3 Mn, and corners with 9 Mn (Mn–C–Mn 93 to 180°). That count leaves out Zn.", "The formation energy is relative to antiferromagnetic δ-Mn (lower in r²SCAN than its usual form), hcp Zn and graphite.", "Another structure of this formula, one from OQMD in space group P6_3/mmc, lies 23 meV per atom below the crystal. That structure has a formation energy of −0.083 eV per atom and 11.3 Å³ per atom, and is listed with 8 atoms in its primitive cell. On its own mesh of k-points, that structure's gap is zero in r²SCAN.", "The magnetic order is undecided, since the lowest states are too close to rank with confidence."]}, "run_times": {"relaxation_and_ground_state": ["The learned potential PET-OMat, first guess at the structure, which DFT may not use (4 atoms): 8 s on 4 vCPUs (AMD EPYC).", "r²SCAN single point, 10 runs: from 6 s (4 atoms, 968 k-points, light settings) to 17 s (4 atoms, 968 k-points, spin-polarised, light settings) on 4 vCPUs (Intel Xeon), summing to 2.0 min.", "r²SCAN single point, 9 runs (spin-polarised): from 4 s (8 atoms, 484 k-points, light settings) to 24 s (16 atoms, 288 k-points, light settings) on 16 vCPUs, summing to 1.7 min.", "r²SCAN relaxation, 2 runs (4 atoms, 1,024 k-points, spin-polarised): 40 s (6 steps) and 56 s (8 steps) on 4 vCPUs (Intel Xeon).", "r²SCAN relaxation, 4 runs (spin-polarised): from 15 s (8 atoms, 484 k-points, 5 steps) to 53 s (4 atoms, 6,125 k-points, 6 steps) on 16 vCPUs (Intel Xeon), summing to 2.1 min.", "r²SCAN single point with band energies (8 atoms, 1,323 k-points, bands at 266 k-points, spin-polarised): 34 s on 16 vCPUs (Intel Xeon).", "Together these used 84 vCPU-minutes."]}}